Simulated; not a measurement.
{"formula": "La2ScRhPd2Sn3", "space_group": "Amm2", "property": "Mössbauer parameters", "of": {"nucleus": "119Sn"}, "method": {"name": "r²SCAN", "program": "dft", "known_error": "In our tests its isomer shifts missed 27 measured ones by 0.12 mm/s on average, and its splittings were typically a quarter off, and too large for tin(II)."}, "notes": ["The parameters are for atoms at rest. Velocities are for the γ ray of 23.87 keV. The splitting has the sign of eQVzz, for the excited level's tabulated quadrupole moment Q of −132 mb (Stone, IAEA, INDC(NDS)-0833, 2021). A site's number counts its element's sites in the structure's order.", "The isomer shift is against CaSnO₃ or SnO₂, from the density at the nucleus by a straight line that is fitted to the measured shifts of 27 sites. How well it ranks similar crystals hasn't been tested.", "Spin–orbit coupling is left out, which can move the gradients at and beside Sn. In our tests it moved some heavy elements' by next to nothing, and Bi's in Bi₂Se₃ by over half.", "Where the asymmetry is near 1, the signs and Vzz's axis say little."], "values": {"sites": {"Sn1": {"isomer_shift_mm_per_s": 1.74, "quadrupole_splitting_mm_per_s": -1.08, "Vzz_1e21_V_per_m2": 12.2, "asymmetry": 0.62, "Vzz_axis": "along c"}, "Sn2": {"isomer_shift_mm_per_s": 1.75, "quadrupole_splitting_mm_per_s": 0.77, "Vzz_1e21_V_per_m2": 8.12, "asymmetry": 0.98}}, "mean_isomer_shift_mm_per_s": 1.75}, "structure": {"cell": {"a": 4.091, "b": 13.138, "c": 7.509}, "sites": [["La", "4d", 0, 0.2053, 0], ["Sc", "2a", 0, 0, 0.3961], ["Rh", "2a", 0, 0, 0.7767], ["Pd", "4e", 0.5, 0.1566, 0.2955], ["Sn", "2b", 0.5, 0, 0.0448], ["Sn", "4e", 0.5, 0.1212, 0.6611]], "relaxed_in": "r²SCAN", "starting_structure": "a calculated one from the Open Quantum Materials Database"}, "ground_state": {"method": "r²SCAN", "program": "dft", "energy_above_hull_meV_per_atom": 48, "magnetic_order": "none"}, "notes_on_the_results": {"notes": ["At Sn2 the asymmetry is so near 1 that the quadrupole splitting and Vzz have no sign.", "By Löwdin's projections, Sn1's valence shell holds 1.38 s and 2.96 p electrons, of which the p orbital along the axis of Vzz holds 0.90 electrons, and the two across it 1.03 each on average; Sn2's valence shell holds 1.36 s and 2.93 p electrons, of which the p orbital along the axis of Vzz holds 1.03 electrons, and the two across it 0.95 each on average. These counts move charge from anions to cations, so they compare only between sites with like neighbours, and to about 0.03 electron. In our tests an imbalance of under 0.2 electron followed the gradient poorly. In a few test crystals an s electron was worth about +3.6 mm/s of shift, and a p electron −0.4."]}, "run_times": {"this_property": ["r²SCAN single point with electric field gradients, 2 runs (9 atoms): 29 s (1,040 k-points) and 40 s (1,920 k-points) on 16 vCPUs (AMD EPYC).", "r²SCAN single point (9 atoms, 480 k-points): 58 s on 4 vCPUs (AMD EPYC).", "Together these used 22 vCPU-minutes."]}}